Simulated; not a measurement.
{"formula": "K3Ag2F7", "space_group": "Ccce", "property": "plasma frequency and Fermi velocity", "method": {"name": "r²SCAN", "program": "The DFT code and BoltzTraP2 26.3.1", "known_error": "In our tests on 28 metals, its plasma frequencies missed the measured ones by 13% in the median and were mostly too high, most of all in the magnets Fe and FeSn, at 1.7 and 2.6 times the measured."}, "notes": ["BoltzTraP2 interpolated the bands from 12384 irreducible k-points. The sums over the Fermi surface are at 300 K, without spin–orbit coupling. The plasma frequency is Drude's, unscreened. All electrons are taken to have one mean free path λ, which isn't calculated. Correlations that make electrons heavier are left out."], "caution": "Some of these results are doubtful; see the notes after them.", "values": {"plasma_frequency_eV": 2.43, "rms_fermi_velocity_1e5_m_per_s": 4.2, "resistivity_times_mean_free_path_1e-16_ohm_m2": 35.9, "lowest_plasma_frequency_eV": 0.1, "highest_plasma_frequency_eV": 2.99, "resistivity_times_mean_free_path_along_best_axis_1e-16_ohm_m2": 23.8, "resistivity_times_mean_free_path_along_worst_axis_1e-16_ohm_m2": null}, "structure": {"origin_choice": 2, "cell": {"a": 6.115, "b": 21.645, "c": 6.114}, "sites": [["K", "4a", 0, 0.25, 0.25], ["K", "8f", 0, 0.0671, 0.25], ["Ag", "8f", 0, 0.651, 0.25], ["F", "4b", 0, 0.25, 0.75], ["F", "8f", 0, 0.5507, 0.25], ["F", "16i", 0.2357, 0.1542, 0.0138]], "relaxed_in": "r²SCAN", "starting_structure": "a measured one from the Crystallography Open Database"}, "ground_state": {"method": "r²SCAN", "program": "dft", "energy_above_hull_meV_per_atom": 15, "magnetic_order": "none"}, "notes_on_the_results": {"notes": ["The plasma frequency is 2.99 eV along c, 2.97 along a and 0.10 along b, with a root mean square of 2.43. On their own k-mesh, these sums have 0.22 states per eV and atom at the Fermi level.", "The resistivity times λ is 23.8 × 10⁻¹⁶ Ω m² along c, 24.1 along a and 11000 along b, with a harmonic mean of 35.9. A product of over 999 isn't given as a value, since it is only rough, and the k-mesh's noise can make it far too low.", "A plasma frequency under 0.2 eV may be mostly the k-mesh's noise.", "The remaining notes are on the crystal's structure and ground state.", "By the formula's charges, there are holes on its Ag or its anions, which r²SCAN may spread too far. So the real crystal may have moments or a gap, as most other salts with such holes do in our calculations."]}, "run_times": {"this_property": ["r²SCAN single point with band energies, 55 runs (24 atoms, 128 k-points): from 21 s (bands at 48 k-points) to 94 s (bands at 427 k-points) on 16 vCPUs (AMD EPYC), summing to 51 min.", "BoltzTraP2, band interpolation and Boltzmann transport, 5 runs (24 atoms, 4 bands): from 2 s (48 irreducible k-points) to 12 s (1,616 irreducible k-points) on 4 vCPUs (Intel Xeon), summing to 22 s.", "BoltzTraP2, band interpolation and Boltzmann transport, 2 runs (24 atoms, 4 bands): 63 s (4,566 irreducible k-points) and 9.2 min (12,384 irreducible k-points) on 32 vCPUs.", "Together these used 19 vCPU-hours."]}}